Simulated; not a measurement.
{"fragment": "CH2CHCHCO", "formula": "C4H4O", "face": "Rh(211)", "about": "Part of a network of reactions for the thermal atomic layer deposition of Rh on itself. The slab was cut from the crystal at rev-vdW-DF2's lattice (a = 3.811 Å), and is 8.4 Å thick, with its lowest 50% of atoms held. It has (111) terraces three atoms wide, between (100) steps. In rev-vdW-DF2's tests of this slab with Cl, CO and an adatom, a finer k-mesh than the energies' moved an energy of adsorption by up to 0.02 eV (1.3%), a wider cell (where the site was the same) by 0.006 eV (0.4%), and more held layers by 0.03 eV (1.7%), where the percentages are of those energies' mean size. The clean slab has no moment in rev-vdW-DF2, but r²SCAN+rVV10 has a magnetic state that is 2 meV an atom lower, which isn't used.", "method": "Plane-wave PAW DFT. rev-vdW-DF2 made the structures and vibrations, from starts that learned potentials proposed, and r²SCAN+rVV10, optB88-vdW and RPBE are single points on those structures. optB88-vdW is close kin to rev-vdW-DF2, so their agreement shows little, and RPBE has no dispersion, so it binds large fragments too weakly. A star marks what is adsorbed. Each fragment is alone in its cell on a clean face, where a film that grows is crowded and rough. Energies are electronic, with no zero-point energy unless they say so. The slab is Rh72, with its lowest 36 atoms held, in a cell of 1.07 nm² by 25 Å, with a dipole correction. Its k-mesh is 2×2 shifted for structures and 3×3 for energies, which are extrapolated from a Gaussian smearing of 0.2 eV. Each energy had a search for lower electronic states. rev-vdW-DF2's also tested for a magnet, and the other methods have spin only where it found one. Free molecules and solids were relaxed in rev-vdW-DF2 too, in cells and meshes of their own, and each method has one cutoff for them and the slab. Atoms count as bonded within 1.22 times the sum of their covalent radii plus 0.1 Å, and hollows of different stacking aren't told apart. Wavenumbers are with the slab held still, so by the reduced mass the stretch of a bond to one of its atoms is too low, by up to about half where that atom is much the lighter.", "search": "The learned potential PET-MAD relaxed 112 starts, which were made by docking it at random sites. It then tried 96 changes to the lowest. Another learned potential relaxed 144 more starts. DFT relaxed 5 of the proposed structures.", "known_errors": ["Against 9 binding energies of H, O and small molecules on Ru, Rh and Ir, derived from measurements, the mean absolute error was 0.33 eV (29% of the mean size) in rev-vdW-DF2, 0.49 (43%) in r²SCAN+rVV10, 0.33 (29%) in optB88-vdW and 0.29 (25%) in RPBE. In rev-vdW-DF2, all of them were too strong. RPBE's error is mostly that of NH₃ and two alkanes, which it binds too weakly or not at all. In rev-vdW-DF2, 7 differences between them of over 0.2 eV (0.61 on average) were 25% off, and 100% had the right sign. So rev-vdW-DF2 missed our pass mark (0.2 eV and 25%, with differences under 50% off and 85% right in sign). Trends between faces are barely tested. No measured case had a halogen, a precursor or a large ligand, or was on Mo or a compound.", "A random 75 early fragments were searched again, about three times as hard and from another seed. In rev-vdW-DF2 that found a state over 0.1 eV lower (3% of a mean formation energy) in 6 of them, by at most 0.8 eV. The larger ones among them had had about 50 to 65 starts on PET-MAD, where later ones have 112."], "first_starts_that_became_something_else_on_PET-MAD": {"CH2CCHCO* + H*": 2, "CHCHCHCO* + H*": 1, "CH2CHCCO* + H*": 1}, "adsorption_energy_eV": {"reaction": "CH2CHCHCO(g) → CH2CHCHCO*", "rev-vdW-DF2": -3.17, "r²SCAN+rVV10": -3.66, "optB88-vdW": -3.05, "RPBE": -1.63, "range": "2.03 eV, 71% of their mean size (0.61 eV without RPBE)", "signs": "agree"}, "formation_energy_eV": {"reaction": "4 CH4(g) + H2O(g) → CH2CHCHCO* + 7 H2(g)", "rev-vdW-DF2": 3.25, "r²SCAN+rVV10": 3.52, "optB88-vdW": 3.25, "RPBE": 5.09, "range": "1.84 eV, 49% of their mean size (0.27 eV without RPBE)", "signs": "agree"}, "desorption": {"about": "Whole, by detailed balance with an ideal gas, assuming that every collision sticks with no barrier, on 15 sites a nm². It may react sooner. The adsorbate's atoms vibrate harmonically on a rigid slab, with imaginary modes and those under 50 cm⁻¹ raised to that, which understates the entropy of what is loosely bound.", "°C": [200, 300, 400], "rev-vdW-DF2_zero_point_change_on_adsorbing_eV": 0.04, "free_energy_of_adsorption_at_10_Pa_eV": {"rev-vdW-DF2": [-1.7, -1.39, -1.09], "r²SCAN+rVV10": [-2.19, -1.89, -1.59], "optB88-vdW": [-1.58, -1.28, -0.98], "RPBE": [-0.16, 0.15, 0.45]}, "log10_rate_constant_per_s": {"rev-vdW-DF2": [-14.1, -8.3, -4.3], "r²SCAN+rVV10": [-19.4, -12.6, -8.0], "optB88-vdW": [-12.9, -7.3, -3.4], "RPBE": [2.3, 5.2, 7.3], "range": [21.7, 17.8, 15.3], "range_without_RPBE": [6.5, 5.3, 4.6]}}, "in_rev-vdW-DF2": {"bonded": "C to 1 Rh (×3); C to 2 Rh; O to 1 Rh", "bonds_to_the_slab_Å": {"C1–Rh(s)": [2.09], "C4–Rh(s)": [2.44, 2.51], "C6–Rh(s)": [2.08], "C8–Rh(s)": [1.96], "O9–Rh(s)": [2.14]}, "own_bonds_Å": {"C1–H2": 1.09, "C1–H3": 1.09, "C1–C4": 1.44, "C4–H5": 1.09, "C4–C6": 1.45, "C6–H7": 1.1, "C6–C8": 1.48, "C8–O9": 1.25}, "bader_charge_e": -0.37, "bader_charges_e": {"C1": -0.11, "H2": 0.06, "H3": 0.04, "C4": -0.08, "H5": 0.06, "C6": -0.09, "H7": 0.08, "C8": 0.72, "O9": -1.04}, "work_function_eV": {"clean": 5.15, "with_it": 4.64}, "d_band_centre_of_the_bonded_atoms_when_clean_eV": -1.73, "largest_move_of_a_slab_atom_Å": 0.24, "wavenumbers_cm-1": "65 113 191 226 275 356 393 432 472 564 666 716 758 850 899 928 972 1044 1177 1266 1359 1426 1444 2998 3022 3053 3078", "poses_and_their_eV_above_it_on_the_structures_mesh": [["C to 1 Rh (×3); C to 2 Rh; O to 1 Rh", 0.0], ["C to 1 Rh (×4); O to 1 Rh", 0.03], ["C to 1 Rh (×3); C to 2 Rh; O to 2 Rh", 0.17], ["C to 1 Rh (×4)", 0.33]], "structure_Å": "C1 0.00 0.00 1.92; H2 0.49 0.97 1.78; H3 -0.87 0.03 2.59; C4 0.83 -1.17 2.03; H5 0.47 -1.99 2.66; C6 2.20 -1.27 1.59; H7 2.92 -1.85 2.17; C8 2.75 -0.16 0.77; O9 2.91 1.00 1.21; Rh(s) -0.64 -0.67 0.05; Rh(s) 1.44 -2.45 0.05; Rh(s) 2.91 -0.60 -1.14; Rh(s) 3.27 1.98 -0.65"}, "run_times": ["a search for a fragment's poses with the learned potential PET-MAD (81 atoms): 558 s on 16 vCPUs (AMD EPYC).", "relaxations with a learned potential, and not DFT (81 atoms): 29 s on one shared H100.", "rev-vdW-DF2 relaxation of a slab, 6 runs (72 to 81 atoms): 34 to 539 s each on 16 vCPUs (AMD EPYC, Intel Xeon).", "rev-vdW-DF2 single point on a slab, with a search for lower electronic states, 4 runs (72 to 81 atoms): 25 to 898 s each on 16 vCPUs (AMD EPYC, Intel Xeon).", "r²SCAN+rVV10 single point on a slab, with a search for lower electronic states, 2 runs (72 to 81 atoms): 122 to 178 s each on 16 vCPUs (AMD EPYC).", "optB88-vdW single point on a slab, with a search for lower electronic states, 2 runs (72 to 81 atoms): 38 to 62 s each on 16 vCPUs (AMD EPYC).", "RPBE single point on a slab, with a search for lower electronic states, 2 runs (72 to 81 atoms): 29 to 91 s each on 16 vCPUs (AMD EPYC, Intel Xeon).", "rev-vdW-DF2 force constants of an adsorbate by finite differences in the DFT code, 2 runs (81 atoms): 532 to 742 s each on 16 vCPUs (AMD EPYC, Intel Xeon)."]}